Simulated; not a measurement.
{"formula": "Zr6RuSb2", "space_group": "P-62m", "property": "relaxed structure and formation energy", "method": {"name": "r²SCAN", "program": "dft", "known_error": "On compounds other than oxides and halides in our tests, it missed measured formation enthalpies by 0.06 eV per atom and volumes by 1.6% on average. Its competing phases and elements may have used any of our builds. Put on one zero, their energies agreed within 0.13 meV per atom in nine of ten, but about one magnetic run in fifty ended in another state."}, "notes": ["A learned potential took the relaxation's first steps, and DFT finished it. No distortion of lower symmetry was looked for, except any that an order of spins or orbitals brings, so the crystal may be unstable against one.", "The values with spin–orbit coupling rest on a further run, with no atom moved. All the others leave it out.", "The hull is built from a list of measured and predicted phases of these elements, in the same method. Most of those were relaxed by a learned potential and then loosely by DFT, which in a few left the potential's cell as it was.", "In our tests the cohesive energies of 22 transition metals missed by 0.4 eV per atom on average, and a compound carries its elements' errors in proportion.", "The states at the Fermi level are averaged over about 0.1 eV.", "A label such as Zr1 counts that element's sites, in the structure's order.", "The formation energy is relative to ω-Zr (lower in r²SCAN than its usual form), hcp Ru and rhombohedral Sb.", "Our list of phases has no other structure of this formula, so none was compared."], "values": {"formation_energy_eV_per_atom": -0.658, "energy_above_hull_meV_per_atom": 7, "cohesive_energy_eV_per_atom": 5.72, "band_gap_eV": 0.0, "states_at_fermi_level_per_eV_per_atom": 0.96, "unenhanced_sommerfeld_coefficient_mJ_per_K2_per_mol_of_atoms": 2.26, "density_g_per_cm3": 7.56, "volume_Å3_per_atom": 21.77, "magnetic_order": "none", "formation_energy_with_spin_orbit_eV_per_atom": -0.658, "band_gap_with_spin_orbit_eV": 0.0, "states_at_fermi_level_with_spin_orbit_per_eV_per_atom": 0.96, "dimensions_of_bonding": 3, "is_polar": false, "nearest_neighbours_Å": {"Zr–Ru": 2.66, "Zr–Sb": 3.01}, "neighbours": {"Zr1": "4 Sb at 3.01 Å, 1 Ru at 3.18 Å and 8 Zr (2 at 3.30, 4 at 3.33 and 2 at 3.65 Å)", "Zr2": "2 Ru at 2.66 Å (86° apart), 2 Sb at 3.02 Å and 10 Zr at 3.30 to 3.65 Å", "Ru": "9 Zr (6 at 2.66 and 3 at 3.18 Å)", "Sb": "9 Zr (6 at 3.01 and 3 at 3.02 Å)"}, "shortest_distances_of_other_pairs_Å": {"Ru–Ru": 3.65, "Sb–Sb": 3.65}, "lowest_mixture_of_other_formulas": [{"formula": "Zr3Sb", "space_group": "I-4", "share_of_atoms": 0.444, "formation_energy_eV_per_atom": -0.577, "structure_is_from": "the Materials Project"}, {"formula": "Zr2Sb", "space_group": "I4/mmm", "share_of_atoms": 0.333, "formation_energy_eV_per_atom": -0.745, "structure_is_from": "the Materials Project"}, {"formula": "ZrRu", "space_group": "Pm-3m", "share_of_atoms": 0.222, "formation_energy_eV_per_atom": -0.72, "structure_is_from": "the Materials Project"}], "energy_above_that_mixture_meV_per_atom": 7}, "structure": {"cell": {"a": 7.874, "c": 3.649}, "sites": [["Zr", "3f", 0.4045, 0, 0], ["Zr", "3g", 0.7533, 0, 0.5], ["Ru", "1a", 0, 0, 0], ["Sb", "2d", "1/3", "2/3", 0.5]], "relaxed_in": "r²SCAN", "before_relaxation": {"source": "a calculated one, made by putting other elements into a structure from the Materials Project or the Crystallography Open Database and relaxing it with the learned potential PET-OMat", "space_group": "P-62m", "cell": {"a": 7.853, "c": 3.679}, "sites": [["Zr", "3f", 0.4048, 0, 0], ["Zr", "3g", 0.7525, 0, 0.5], ["Ru", "1a", 0, 0, 0], ["Sb", "2d", "1/3", "2/3", 0.5]]}}, "notes_on_the_results": {"notes": ["The relaxed crystal is itself among the listed phases, one built by analogy with a form of Zr₆FeSb₂.", "No lower state came from starting with parallel or opposed spins."]}, "run_times": {"relaxation_and_ground_state": ["r²SCAN single point, 16 runs: from 10 s (9 atoms, 360 k-points, light settings) to 3.1 min (18 atoms, 180 k-points, spin-polarised, light settings) on 4 vCPUs (Intel Xeon), summing to 12 min.", "r²SCAN single point, 2 runs (spin-polarised, light settings): 20 s (9 atoms, 250 k-points) and 32 s (18 atoms, 180 k-points) on 16 vCPUs (AMD EPYC).", "r²SCAN relaxation (9 atoms, 250 k-points, 6 steps): 20 s on 4 vCPUs (AMD EPYC 9R45).", "r²SCAN single point with band energies (9 atoms, 275 k-points, bands at 132 k-points): 42 s on 4 vCPUs (Intel Xeon Platinum 8488C).", "r²SCAN single point with density of states (9 atoms, 128 k-points, 1,024-point k-mesh for the density of states): 26 s on 4 vCPUs (Intel Xeon 6975P-C).", "r²SCAN+SOC single point with density of states (9 atoms, 128 k-points, 1,024-point k-mesh for the density of states): 1.8 min on 4 vCPUs (Intel Xeon Platinum 8259CL).", "Together these used 74 vCPU-minutes."]}}